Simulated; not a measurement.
{"material": "amorphous SiO₂/largely crystalline HfO₂ with an oxide layer of 75% Ba and 25% V", "family": "dipole layers between amorphous silica and largely crystalline hafnia", "design": {"dopant": "V", "codopant": "Ba", "share": 75}, "added_cations_1e14_per_cm2": {"Ba": 5.44, "V": 1.81}, "method": "Learned potentials made this structure. NEP89 quenched the two films, and PET-MAD relaxed them, and then, with every mass set to 25 u, melted the middle of the stack at 5000 K, held it at 3200 K for 4.5 ps, cooled it to 1400 K in 9 ps and then to 100 K, and relaxed it. r²SCAN at 500 eV (PAW, Γ point, dipole correction) then relaxed it for up to 12 steps, towards 0.12 eV/Å. Atoms tagged 0 stayed where the potentials put them, and those tagged 2 moved as one body. The undoped stacks' and crystalline oxides' values were calculated beforehand in the DFT code, with the same PAW files. A threshold shift is the vacuum step of a blank, which is the same stack with a layer of HfO₂, less this stack's.", "check_against_measurements": "This method missed its check: for six elements, differences between mean shifts were 0.32 V off, where 0.25 was allowed and predicting no change gives 0.44. That supports a large change's direction, and not its size. The other quantities are unchecked. No measured shift was compared for Ba. No measured shift was compared for V.", "limits": "There is no silicon channel, gate metal or fixed charge, and the layer was put at the interface by hand. The potentials have no explicit long-range electrostatics. PET-MAD's energies favour large dipoles more than r²SCAN's do, so it probably exaggerates differences between layers. The slab's free faces can set its gap. The melt's height is fixed by an assumed volume for each oxide, which the added thickness mostly repeats.", "note": "This is one small glass. Its step scatters from glass to glass by 0.6 to 1.2 V, depending on the layer, so only the mean of many is a prediction. A state's shares are as the DFT code divides it among the atoms, and another division would give other shares.", "zero_of_the_shifts": "The blank only adds HfO₂ to HfO₂, which should shift nothing, yet its vacuum step lies 0.26 ± 0.05 V from that of the stack with no layer, for an unknown cause. So the zero of these shifts is unsure by about that much, and those from the blank were mostly more negative than the measured ones.", "threshold_shift_of_all_cells_V": {"mean": -1.229, "standard_error": 0.091, "cells": 128, "mean_from_the_stack_with_no_layer": -0.965}, "r2SCAN": {"vacuum_step_hafnia_less_silica_eV": -0.697, "slab_gap_eV": 3.437, "highest_filled_state_shares": {"O": 0.95, "Si": 0.0, "Hf": 0.05, "Ba": 0.0, "V": 0.0}, "lowest_empty_state_shares": {"O": 0.29, "Si": 0.0, "Hf": 0.04, "Ba": 0.01, "V": 0.66}, "threshold_shift_V": -0.911, "largest_force_left_eV_per_angstrom": 1.266, "dopants": {"Ba": {"effective_coordination_number": 5.9, "oxygen_bond_angstrom": 2.71, "share_of_its_oxygens_on_Si": 0.47, "share_of_its_oxygens_on_Hf": 0.47}, "V": {"effective_coordination_number": 3.82, "oxygen_bond_angstrom": 1.701, "share_of_its_oxygens_on_Si": 0.12, "share_of_its_oxygens_on_Hf": 0.5}}, "Si_O_Si_bridges": 44, "oxygens_on_one_Si": 8, "O_O_bonds": 0}, "structure_from_the_learned_potentials": {"cell_angstrom": [10.5, 10.5, 30.0], "elements": "O O O Si O Si O Si O O O Si Si O Si O Si O O Si O O O Si Si O O O Si Si O Si O Si O Si O Si O Si O O Si O Si O O O O Si O O O O O O O O O O Si O Si O Si O O O O O Si O Hf Hf O Hf O O O O O O Hf O Hf Hf O Hf O Hf O O O O O Hf Hf Hf O O Hf O Hf O O O O Hf Hf O O O Hf O O O Hf O O Hf O O O Hf O O O O O O Hf O Hf O O O Hf O O Hf O O Hf O Ba V O O O Ba O O Ba O O Ba Ba O O O V Ba O", "tags": "1110100110100011111010010000001110010101011001001011010100111100100011102221121221221211112211121112121211212121221211222122212121112122121212211111111111111111111", "positions_angstrom": [[2.552, 6.239, 10.195], [3.168, 1.697, 11.637], [4.656, 0.364, 9.987], [3.048, 6.274, 8.624], [5.587, 5.869, 10.256], [3.704, 4.766, 6.159], [3.866, 1.414, 7.669], [4.436, 0.647, 11.559], [1.842, 8.072, 12.428], [5.513, 8.206, 5.544], [7.983, 9.856, 11.152], [8.765, 9.824, 6.477], [5.03, 0.634, 8.486], [2.208, 0.648, 5.72], [2.205, 9.477, 11.83], [5.642, 1.228, 12.378], [5.624, 7.079, 9.211], [9.172, 1.093, 12.575], [8.445, 1.724, 10.039], [8.962, 6.721, 6.668], [0.188, 5.525, 11.274], [8.94, 5.704, 7.948], [10.147, 10.12, 5.632], [1.774, 5.208, 11.141], [7.987, 1.631, 8.463], [7.657, 6.452, 5.697], [0.04, 3.918, 9.105], [5.44, 9.821, 7.594], [5.764, 9.775, 5.987], [8.961, 4.293, 8.744], [3.823, 9.72, 12.098], [7.582, 8.329, 11.018], [1.338, 1.575, 8.962], [3.611, 1.467, 6.069], [2.461, 5.691, 5.556], [7.588, 6.644, 13.506], [8.666, 0.412, 7.666], [1.727, 1.749, 12.387], [1.766, 6.825, 7.802], [1.043, 10.48, 9.224], [6.324, 6.992, 7.741], [8.36, 4.652, 10.199], [2.79, 4.102, 13.884], [6.371, 1.542, 8.536], [6.106, 6.777, 6.136], [1.419, 0.169, 12.716], [8.414, 3.063, 7.814], [5.112, 5.533, 5.733], [2.079, 9.739, 10.219], [1.471, 6.856, 6.194], [6.37, 8.324, 9.968], [10.201, 10.385, 10.133], [4.819, 0.511, 5.392], [7.058, 7.844, 12.478], [8.879, 8.308, 7.073], [8.321, 5.522, 12.52], [3.632, 4.993, 7.779], [3.628, 3.132, 5.746], [2.38, 5.167, 12.652], [0.573, 2.274, 11.338], [9.031, 0.564, 11.046], [8.657, 7.135, 14.56], [1.202, 9.896, 6.139], [1.726, 8.403, 5.659], [9.105, 5.789, 11.141], [1.096, 9.805, 7.743], [4.09, 7.516, 8.822], [7.354, 10.024, 5.66], [8.095, 0.598, 15.303], [2.196, 3.842, 10.349], [1.005, 2.867, 9.864], [10.402, 6.494, 5.926], [4.044, 9.317, 24.174], [9.3, 9.312, 24.186], [5.19, 0.564, 24.608], [2.894, 9.038, 20.463], [4.047, 4.333, 20.457], [0.264, 2.312, 22.789], [6.666, 8.99, 16.206], [5.516, 5.816, 22.789], [5.186, 4.066, 24.603], [7.461, 2.905, 14.021], [4.04, 5.813, 24.173], [8.046, 2.312, 22.603], [5.571, 0.667, 19.176], [1.381, 0.564, 23.071], [9.261, 3.872, 19.988], [0.395, 7.66, 18.27], [9.379, 0.793, 20.561], [8.218, 5.686, 20.269], [0.267, 9.314, 22.791], [8.041, 5.815, 22.602], [1.695, 0.569, 20.956], [9.703, 0.925, 17.746], [4.566, 4.794, 17.52], [1.376, 7.562, 23.067], [3.042, 5.987, 16.859], [2.722, 2.452, 20.416], [7.439, 7.582, 20.821], [2.75, 0.568, 24.547], [0.417, 0.378, 19.299], [10.443, 7.558, 24.601], [2.691, 5.851, 20.466], [5.186, 7.564, 24.604], [6.914, 5.43, 18.85], [6.812, 0.576, 20.948], [8.004, 0.564, 24.564], [5.484, 4.011, 19.139], [4.041, 2.313, 24.176], [3.918, 7.402, 20.084], [2.789, 5.81, 22.584], [1.924, 5.805, 18.559], [1.377, 4.062, 23.069], [2.795, 9.325, 22.586], [4.259, 10.436, 20.373], [5.521, 9.317, 22.794], [8.112, 2.389, 20.509], [9.552, 6.305, 18.84], [2.746, 4.065, 24.542], [9.298, 2.309, 24.186], [0.261, 5.811, 22.786], [1.445, 7.262, 16.556], [8.001, 7.564, 24.559], [6.632, 4.064, 23.085], [10.443, 4.061, 24.604], [9.625, 8.573, 16.89], [2.794, 2.312, 22.585], [1.457, 2.106, 18.907], [2.747, 7.566, 24.536], [4.779, 10.465, 17.403], [8.151, 9.441, 20.489], [9.797, 9.032, 19.479], [9.295, 5.81, 24.185], [7.234, 9.905, 18.687], [8.0, 4.063, 24.559], [8.05, 9.322, 22.603], [8.422, 10.086, 17.044], [10.447, 0.561, 24.606], [1.46, 7.497, 20.958], [6.636, 0.565, 23.088], [4.298, 2.255, 19.099], [5.52, 2.314, 22.795], [6.631, 7.565, 23.086], [4.373, 7.498, 16.594], [0.337, 8.319, 14.524], [8.724, 1.83, 14.203], [4.326, 3.758, 13.731], [8.806, 7.304, 10.634], [6.245, 6.025, 14.095], [6.188, 3.753, 11.796], [1.722, 9.293, 18.802], [9.913, 2.599, 15.009], [4.388, 7.143, 12.563], [1.588, 4.051, 20.957], [2.438, 4.822, 15.308], [5.31, 1.736, 14.944], [7.028, 6.451, 16.585], [6.826, 4.036, 20.985], [6.848, 2.36, 18.876], [4.392, 9.672, 14.858], [4.965, 9.137, 16.298], [10.494, 3.688, 17.679], [1.864, 2.744, 13.656]]}, "structure_after_r2SCAN": {"cell_angstrom": [10.5, 10.5, 30.0], "elements": "O O O Si O Si O Si O O O Si Si O Si O Si O O Si O O O Si Si O O O Si Si O Si O Si O Si O Si O Si O O Si O Si O O O O Si O O O O O O O O O O Si O Si O Si O O O O O Si O Hf Hf O Hf O O O O O O Hf O Hf Hf O Hf O Hf O O O O O Hf Hf Hf O O Hf O Hf O O O O Hf Hf O O O Hf O O O Hf O O Hf O O O Hf O O O O O O Hf O Hf O O O Hf O O Hf O O Hf O Ba V O O O Ba O O Ba O O Ba Ba O O O V Ba O", "tags": "1110100110100011111010010000001110010101011001001011010100111100100011102221121221221211112211121112121211212121221211222122212121112122121212211111111111111111111", "positions_angstrom": [[2.544, 6.205, 10.19], [3.076, 1.686, 11.621], [4.572, 0.301, 9.951], [3.048, 6.274, 8.624], [5.518, 5.68, 10.133], [3.704, 4.766, 6.159], [3.866, 1.414, 7.669], [4.316, 0.612, 11.512], [1.725, 8.023, 12.453], [5.513, 8.206, 5.544], [7.909, 9.79, 11.022], [8.765, 9.824, 6.477], [5.03, 0.634, 8.486], [2.208, 0.648, 5.72], [2.058, 9.45, 11.888], [5.57, 1.122, 12.311], [5.604, 6.967, 9.2], [9.032, 1.0, 12.534], [8.432, 1.707, 10.03], [8.962, 6.721, 6.668], [0.238, 5.466, 11.337], [8.94, 5.704, 7.948], [10.147, 10.12, 5.632], [1.822, 5.136, 11.14], [7.987, 1.631, 8.463], [7.657, 6.452, 5.697], [0.04, 3.918, 9.105], [5.44, 9.821, 7.594], [5.764, 9.775, 5.987], [8.961, 4.293, 8.744], [3.677, 9.738, 12.135], [7.609, 8.233, 11.074], [1.308, 1.534, 8.981], [3.611, 1.467, 6.069], [2.461, 5.691, 5.556], [7.526, 6.434, 13.508], [8.666, 0.412, 7.666], [1.629, 1.73, 12.376], [1.766, 6.825, 7.802], [1.014, 10.436, 9.238], [6.324, 6.992, 7.741], [8.373, 4.627, 10.199], [2.79, 3.981, 13.92], [6.371, 1.542, 8.536], [6.106, 6.777, 6.136], [1.286, 0.171, 12.697], [8.414, 3.063, 7.814], [5.112, 5.533, 5.733], [2.001, 9.664, 10.251], [1.471, 6.856, 6.194], [6.309, 8.117, 10.125], [10.152, 10.347, 10.11], [4.819, 0.511, 5.392], [7.246, 7.809, 12.606], [8.879, 8.308, 7.073], [8.415, 5.438, 12.52], [3.632, 4.993, 7.779], [3.628, 3.132, 5.746], [2.501, 5.069, 12.624], [0.494, 2.297, 11.327], [8.962, 0.497, 11.003], [8.417, 6.571, 14.808], [1.202, 9.896, 6.139], [1.726, 8.403, 5.659], [9.155, 5.727, 11.139], [1.096, 9.805, 7.743], [4.09, 7.516, 8.822], [7.354, 10.024, 5.66], [7.848, 0.025, 15.131], [2.204, 3.793, 10.304], [0.98, 2.84, 9.86], [10.402, 6.494, 5.926], [3.666, 8.459, 24.024], [8.923, 8.454, 24.036], [4.813, -0.294, 24.458], [2.502, 8.143, 20.191], [3.555, 3.501, 20.256], [-0.113, 1.454, 22.64], [6.529, 8.15, 15.953], [5.138, 4.958, 22.639], [4.809, 3.208, 24.454], [7.314, 2.554, 14.265], [3.662, 4.955, 24.024], [7.669, 1.454, 22.454], [5.29, -0.255, 18.956], [1.004, -0.294, 22.922], [8.823, 3.077, 19.91], [-0.022, 6.887, 18.276], [9.009, -0.01, 20.455], [7.758, 4.866, 20.116], [-0.11, 8.455, 22.641], [7.664, 4.957, 22.453], [1.472, -0.323, 20.776], [9.329, 0.144, 17.646], [4.189, 3.911, 17.427], [0.999, 6.704, 22.918], [2.843, 5.473, 17.221], [2.304, 1.627, 20.303], [6.978, 6.754, 20.698], [2.373, -0.29, 24.397], [0.027, -0.4, 19.173], [10.066, 6.7, 24.452], [2.089, 4.891, 20.279], [4.808, 6.706, 24.455], [6.453, 4.581, 18.714], [6.425, -0.268, 20.782], [7.627, -0.294, 24.415], [5.091, 3.114, 19.043], [3.663, 1.455, 24.026], [3.11, 6.347, 19.124], [2.412, 4.952, 22.435], [1.274, 4.685, 18.42], [1.0, 3.204, 22.919], [2.418, 8.466, 22.437], [4.221, 8.929, 19.868], [5.144, 8.458, 22.645], [7.71, 1.551, 20.361], [9.047, 5.537, 18.714], [2.369, 3.207, 24.393], [8.921, 1.451, 24.036], [-0.116, 4.953, 22.636], [1.324, 6.716, 16.782], [7.624, 6.706, 24.41], [6.254, 3.206, 22.936], [10.066, 3.202, 24.454], [9.483, 7.882, 16.832], [2.416, 1.453, 22.436], [1.076, 1.304, 18.796], [2.37, 6.708, 24.387], [4.695, 9.868, 17.03], [7.761, 8.584, 20.345], [9.501, 8.194, 19.548], [8.918, 4.952, 24.035], [7.024, 9.093, 18.474], [7.623, 3.205, 24.41], [7.673, 8.463, 22.454], [8.166, 9.294, 16.78], [10.07, -0.297, 24.457], [1.112, 6.652, 20.796], [6.258, -0.293, 22.939], [3.966, 1.247, 19.227], [5.143, 1.456, 22.646], [6.253, 6.707, 22.936], [4.265, 6.863, 16.643], [0.45, 6.92, 14.474], [8.526, 1.39, 14.244], [4.278, 3.447, 13.868], [8.847, 7.244, 10.643], [6.093, 5.734, 13.689], [6.152, 3.674, 11.928], [1.325, 8.582, 18.666], [9.774, 1.993, 15.093], [4.385, 7.193, 12.354], [1.091, 3.181, 20.834], [2.348, 4.78, 15.248], [5.092, 1.201, 14.848], [6.531, 5.409, 16.34], [6.373, 3.164, 20.839], [6.487, 1.534, 18.688], [4.275, 8.784, 14.6], [4.857, 8.406, 16.085], [10.058, 2.946, 17.615], [1.735, 2.724, 13.64]]}, "run_times": ["melt and quench of 2 cells with the learned potential PET-MAD, 64 runs (163 atoms): 2,195 to 5,053 s each on 4 vCPUs (AMD EPYC, Intel Xeon).", "r²SCAN relaxation, 128 runs (163 atoms): 127 to 901 s each on 16 vCPUs (AMD EPYC, Intel Xeon).", "HSE06 single point, 4 runs (163 atoms): 440 to 866 s each on 16 vCPUs (AMD EPYC, Intel Xeon)."]}